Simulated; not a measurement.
{"formula": "Sr3Au4Ga4", "space_group": "Immm", "property": "relaxed structure and formation energy", "method": {"name": "r²SCAN", "program": "our DFT code", "known_error": "On alloys and other crystals with few anions or none in our tests, it missed measured formation enthalpies by 0.05 eV per atom and volumes by 1.5% on average. Its competing phases and elements may have used any of our builds. Put on one zero, their energies agreed within 0.13 meV per atom in nine of ten, but about one magnetic run in fifty ended in another state."}, "notes": ["A learned potential took the relaxation's first steps, and DFT finished it. No distortion of lower symmetry was looked for, except any that an order of spins or orbitals brings, so the crystal may be unstable against one.", "The values with spin–orbit coupling rest on a further run, with no atom moved. All the others leave it out. In our tests on six compounds, our DFT code and VASP differed by 0.01 eV per atom on average in the coupling's effect on the formation energy.", "The hull is built from a list of measured and predicted phases of these elements, in the same method. Most of those were relaxed by a learned potential and then loosely by DFT, which in a few left the potential's cell as it was.", "In our tests the cohesive energies of 22 transition metals missed by 0.4 eV per atom on average, and a compound carries its elements' errors in proportion.", "The states at the Fermi level are averaged over about 0.1 eV.", "A label such as Sr1 counts that element's sites, in the structure's order.", "The formation energy is relative to fcc Sr (ferromagnetic in r²SCAN, unlike the real metal; the moments lower that metal by about 8 meV per Sr atom), fcc Au and α-Ga.", "Our list of phases has no other structure of this formula, so none was compared."], "values": {"formation_energy_eV_per_atom": -0.679, "energy_above_hull_meV_per_atom": 8, "cohesive_energy_eV_per_atom": 3.45, "band_gap_eV": 0.0, "states_at_fermi_level_per_eV_per_atom": 0.51, "unenhanced_sommerfeld_coefficient_mJ_per_K2_per_mol_of_atoms": 1.19, "density_g_per_cm3": 8.47, "volume_Å3_per_atom": 23.69, "magnetic_order": "none", "formation_energy_with_spin_orbit_eV_per_atom": -0.696, "band_gap_with_spin_orbit_eV": 0.0, "states_at_fermi_level_with_spin_orbit_per_eV_per_atom": 0.52, "dimensions_of_bonding": 3, "is_polar": false, "nearest_neighbours_Å": {"Au–Ga": 2.55, "Sr–Au": 3.34, "Sr–Ga": 3.41}, "neighbours": {"Sr1": "4 Ga at 3.41 Å and 8 Au at 3.45 Å", "Sr2": "6 Au (2 at 3.34 and 4 at 3.38 Å) and 8 Ga (4 at 3.41, 2 at 3.44 and 2 at 3.50 Å)", "Au1": "2 Ga at 2.55 Å (124° apart), 1 Au at 2.84 Å and 6 Sr (2 at 3.34 and 4 at 3.45 Å)", "Au2": "5 Ga (1 at 2.56, 2 at 2.62 and 2 at 2.66 Å) and 4 Sr at 3.38 Å", "Ga1": "4 Au (2 at 2.62 and 2 at 2.66 Å), 4 Ga at 3.14 Å and 4 Sr (2 at 3.44 and 2 at 3.50 Å) [distorted cuboctahedron]", "Ga2": "3 Au (2 at 2.55 and 1 at 2.56 Å) and 6 Sr at 3.41 Å"}, "lowest_mixture_of_other_formulas": [{"formula": "SrAuGa", "space_group": "Imm2", "share_of_atoms": 0.545, "formation_energy_eV_per_atom": -0.726, "structure_is_from": "OQMD"}, {"formula": "SrAu2Ga2", "space_group": "P4/nmm", "share_of_atoms": 0.455, "formation_energy_eV_per_atom": -0.64, "structure_is_from": "the Materials Project"}], "energy_above_that_mixture_meV_per_atom": 8}, "structure": {"cell": {"a": 4.378, "b": 4.506, "c": 26.423}, "sites": [["Sr", "2a", 0, 0, 0], ["Sr", "4j", 0.5, 0, 0.3508], ["Au", "4i", 0, 0, 0.4463], ["Au", "4j", 0.5, 0, 0.1961], ["Ga", "4i", 0, 0, 0.2504], ["Ga", "4j", 0.5, 0, 0.0992]], "relaxed_in": "r²SCAN", "before_relaxation": {"source": "a calculated one from the Alexandria database", "space_group": "Immm", "cell": {"a": 4.215, "b": 4.582, "c": 27.575}, "sites": [["Sr", "2a", 0, 0, 0], ["Sr", "4j", 0.5, 0, 0.3519], ["Au", "4i", 0, 0, 0.4472], ["Au", "4j", 0.5, 0, 0.1929], ["Ga", "4i", 0, 0, 0.252], ["Ga", "4j", 0.5, 0, 0.098]]}}, "notes_on_the_results": {"notes": ["The relaxed crystal is itself among the listed phases, one from Alexandria.", "No lower state came from starting with parallel spins."]}, "run_times": {"relaxation_and_ground_state": ["The learned potential PET-MAD, first guess at the structure, which DFT may not use (11 atoms): 10 s on 4 vCPUs (AMD EPYC).", "Our DFT code, r²SCAN single point, 4 runs (11 atoms): from 14 s (120 k-points, light settings) to 26 s (120 k-points, spin-polarised, light settings) on 4 vCPUs (AMD EPYC), summing to 78 s.", "Our DFT code, r²SCAN single point (11 atoms, 432 k-points): 11 s on 16 vCPUs (AMD EPYC).", "Our DFT code, r²SCAN relaxation, 2 runs (11 atoms): 14 s (144 k-points, 5 steps) and 20 s (432 k-points, 4 steps) on 16 vCPUs (AMD EPYC).", "Our DFT code, r²SCAN single point with band energies (11 atoms, 200 k-points, bands at 171 k-points): 20 s on 16 vCPUs (AMD EPYC).", "Our DFT code, r²SCAN single point with density of states (11 atoms, 147 k-points, 1,176-point k-mesh for the density of states): 19 s on 16 vCPUs (AMD EPYC).", "Our DFT code, r²SCAN+SOC single point with density of states (11 atoms, 147 k-points, 1,176-point k-mesh for the density of states): 67 s on 16 vCPUs (AMD EPYC).", "Together these used 46 vCPU-minutes."]}}